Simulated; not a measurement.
{"film": "amorphous InGaZnO₄ (cooled at 270 K/ps)", "defect": "one H in an oxygen vacancy", "method": "Plane-wave PAW DFT in VASP 6.6.1, with the potentials In_d, Ga_d_GW, Zn, O and H, at 450 eV, in a periodic amorphous cell of about 72 metal atoms, made self-consistent at the one k-point (¼, ¼, ¼). Each run begins with a rough one in PBEsol, which in a charged cell gives a BRMIX warning, as it starts from neutral atoms. Every run is a single point at a structure that r²SCAN relaxed in our DFT code, in a cell that a learned potential had quenched. A defect's structure is a minimum from a search about one site. It needn't be the lowest there, nor its charge the stable one. The cell has one defect for about 100 O, and a uniform background cancels any charge. Its O are matched to the perfect film's by the least movement, which also names any vacant site, and a distance from the defect is from the nearest of that site and its H. r²SCAN and LAK are meta-GGAs, and HSE06 is a screened hybrid. A shift is a core electron's binding energy, as XPS sees it, less its element's mean in the perfect cell. An initial-state shift has no hole, and is that of the depth of r²SCAN's 1s level, for the metals too. A shift with the hole comes from the cost in total energy of taking an electron from one atom's O 1s, In 3d, Ga 2p or Zn 2p shell and out of the cell, while the valence electrons relax, without spin, and the atoms and the other core electrons are held. That cost less the 1s level's depth is set against its mean over eight O, or two atoms of that metal, drawn at random from the perfect cell, and the difference is added to the initial-state shift. A defect's cell is aligned with the perfect one on the levels of the half of the atoms that lie furthest from the defect. The atoms described are any hydroxyl's O, the nearest metal to any H on metal and, where electrons are trapped, the nearby metal or pair of metals whose spheres gain most s electrons in r²SCAN. Beside an H, those must also match the metals that hold the electrons in our DFT code. If that leaves no O or no metal, the most changed one is added, which is that within 4 Å whose 1s level the defect moves most, up or down. In, Ga and Zn count as bonded to O within 2.65, 2.35 and 2.5 Å, and to H within 2.45, 2.2 and 2.25, and H to O within 1.3.", "film's_making": "The film is modelled by 8 cubic, periodic and stoichiometric cells of 168 atoms, with no surface and no hydrogen of their own. A learned potential cooled each from a melt, at 270 K/ps from 1,900 to 700 K, at no pressure. r²SCAN relaxed the cells to zero pressure, though a cube keeps a shear stress of about 1 GPa, and aged them: it put a vacancy (neutral, and +2) or a proton at each O, or a hydride beside each metal atom, relaxed, undid that and relaxed again, and kept any form that was over 0.04 eV lower with no O–O or metal–metal bond. A wider search can still find lower ones. A sputtered or ALD film isn't made so, and its structure may differ.", "known_errors": "An initial-state shift can have the wrong sign beside a defect: in our first 450 or so defects, r²SCAN's hole added 0.4 to 1.0 eV at a hydroxyl, and took 0.3 to 1.0 eV from a metal with trapped electrons, 0.2 ± 0.1 from a hydride's metal and 0.1 ± 0.2 from an O beside a vacancy. Beside a charged defect that was alone, with no free carriers, the shifts would be roughly 0.2 eV higher for each positive charge and lower for each negative one, which can be 100% of them, and that isn't added. The few drawn atoms leave the zero of the shifts with a hole unsure by about 0.04 eV, or 8% of a shift of 0.5 eV. In five defects' cells, a cutoff of 600 eV or four k-points moved r²SCAN's shifts by at most 0.01 eV, or 2% of their mean size. Between gases, such shifts were within about 5% of those of PySCF with all electrons, though each metal had only two or three gases. No larger cell was tried, and no second code has repeated a film.", "lab_check": "Against hydroxyls' measured O 1s shifts in eight crystalline hydroxides and oxyhydroxides, r²SCAN's were 14% (0.16 eV) off on average, mostly too small, which passes our bar of 25%. LAK's and HSE06's were 12% off. In amorphous InGaZnO₄, ZnGa₂O₄ and ZnAl₂O₄, seven separations of O 1s from a metal's line, less the same in that metal's own oxide, were 92% (0.23 eV) off in r²SCAN, which misses that bar, though the sources themselves scatter by 0.1 to 0.3 eV. The shifts of metal–metal bonds in GaSe and InSe had the right sign and were 33% too small, but are too few for a test. No shift at a vacancy or a hydride was checked.", "series": "XPS shifts: single H atoms in oxygen vacancies in amorphous InGaZnO₄ (cooled at 270 K/ps)", "cell": {"name": "cell 8, site 107", "atoms_with_no_defect": "In24 Ga24 Zn24 O96", "side_Å": 12.96, "film's_density_g/cm³": 5.75}, "charge": "+1", "hydrogen_is": "H on metal", "metals_about_the_vacant_site_in_the_perfect_film": "GaZn3", "atoms_within_4_Å_of_the_defect_or_described_below,_by_their_numbers_in_this_cell,_xyz_in_Å": "the vacant site: -0.49 -0.27 -0.08; H 167: 0.00 0.00 0.00; Ga 46: -0.65 1.29 0.78; Zn 56: 1.48 0.14 -1.12; Zn 60: -1.04 -1.52 1.51; O 152: -1.73 0.24 1.81; O 102: -0.74 -2.63 -0.67; O 145: 2.70 -0.19 0.24; O 83: 0.85 1.72 -1.95; Zn 69: -2.54 -1.80 -1.14; O 75: -1.72 2.20 -0.42; Zn 51: -1.10 1.60 -2.23; O 120: 0.56 2.39 1.62; O 126: 1.23 -1.39 -2.32; O 90: -2.68 -2.43 0.79; Ga 36: 0.89 -3.03 -1.46; O 111: 0.70 0.21 3.36; O 140: -1.21 0.14 -3.44; Ga 29: 1.76 1.59 2.81; O 88: -0.10 -2.50 2.82; O 115: -4.03 -0.61 -1.41; Ga 24: 0.35 -0.83 -3.84", "atoms": [{"line": "O 1s of atom 102", "is": "the most changed O within 4 Å", "neighbours_(and_how_many_O_each_metal_has)": "Ga at 1.86 Å (4 O), Ga at 1.99 Å (5 O), Zn at 2.04 Å (4 O), Zn at 2.47 Å (4 O)", "from_the_defect_Å": 2.45, "in_the_perfect_film": "Ga at 1.82 Å (4 O), Ga at 1.94 Å (5 O), Zn at 1.99 Å (4 O)", "moved_from_there_Å": 0.5, "initial-state_shift_in_r²SCAN_eV": 0.35, "of_which_the_change_from_the_perfect_film_eV": 0.74, "shift_with_the_hole_eV": {"r²SCAN": 0.41, "LAK": 0.38, "HSE06": 0.4}}, {"line": "Ga 2p of atom 46", "is": "the nearest metal to an H on metal", "neighbours": "O at 1.83, 1.83 and 1.84 Å; H at 1.64 Å; nearest metal Zn at 2.93 Å", "from_the_defect_Å": 1.64, "in_the_perfect_film": "O at 1.84, 1.84, 1.85 and 1.89 Å; nearest metal Zn at 2.76 Å", "moved_from_there_Å": 0.23, "initial-state_shift_in_r²SCAN_eV": -0.01, "of_which_the_change_from_the_perfect_film_eV": 0.27, "shift_with_the_hole_eV": {"r²SCAN": -0.15, "LAK": -0.17, "HSE06": -0.15}}], "other_atoms_within_4_Å": {"columns": "the atom (and its neighbours), its distance from the defect in Å, its initial-state shift in r²SCAN, and the change in that from the perfect film, in eV", "rows": ["Zn 56 (3 O and 1 H, was 4 O) 1.86 0.02 0.74", "Zn 60 (4 O) 2.10 0.34 0.50", "O 152 (InGaZn) 2.33 -0.31 0.32", "O 145 (In2Zn) 2.71 -0.36 0.04", "O 83 (GaZn2) 2.74 -0.29 0.23", "Zn 69 (4 O) 2.77 0.65 0.55", "O 75 (Ga2Zn) 2.78 0.12 0.05", "Zn 51 (4 O) 2.91 0.08 0.09", "O 120 (InGa2) 2.94 0.01 0.04", "O 126 (Ga2Zn) 2.97 0.13 0.20", "O 90 (Ga2Zn2) 3.20 0.20 0.15", "Ga 36 (4 O) 3.38 0.33 0.26", "O 111 (InGa2) 3.44 -0.34 0.03", "O 140 (GaZn2) 3.45 0.22 0.06", "Ga 29 (4 O) 3.68 -0.07 -0.03", "O 88 (In2GaZn) 3.69 -0.14 0.03", "O 115 (In2Zn) 3.80 0.15 0.01", "Ga 24 (4 O) 3.88 0.06 0.07"]}, "initial-state_shifts_in_r²SCAN_of_the_cell's_95_O": {"mean_change_from_the_perfect_film_of_the_12_within_4_Å_eV": 0.16, "greatest_eV": {"here": 0.91, "at_the_same_sites_in_the_perfect_film": 0.92}, "number_over_+0.8_eV": {"here": 5, "at_the_same_sites_in_the_perfect_film": 5}}, "rough_addition_to_the_shifts_beside_the_defect_if_it_were_alone,_with_no_background_or_free_carriers,_as_a_point_charge_in_the_film's_calculated_static_permittivity_eV": 0.21, "mean_seconds_for_one_hole_on_16_vCPUs,_with_the_last_two_starting_from_r²SCAN's_orbitals": {"the start in PBEsol": 230, "r²SCAN": 354, "LAK": 384, "HSE06": 2678}, "run_times": ["r²SCAN ground state, with core levels and field gradients, in VASP, 2 runs (168 atoms): 699 to 765 s each on 16 vCPUs (AMD EPYC, Intel Xeon).", "single points with a core hole in r²SCAN, then LAK, then HSE06, in VASP, 2 runs (168 atoms): 3,637 to 3,661 s each on 16 vCPUs (AMD EPYC, Intel Xeon).", "LAK ground state, with core levels and field gradients, in VASP (168 atoms): 573 s on 16 vCPUs (AMD EPYC).", "HSE06 ground state, with core levels and field gradients, in VASP (168 atoms): 3,503 s on 16 vCPUs (AMD EPYC)."]}